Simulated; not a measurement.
{"formula": "Zr3N4", "space_group": "I-43d", "property": "point defect", "of": {"defect": "Al on Zr's site"}, "method": {"name": "DD-RSH-CAM supercell at one k-point, with the atoms held where r²SCAN left them after a search in PBEsol, and corrected for its size", "program": "VASP 6.6.1, with our DFT code for the band gap and the permittivities, and pydefect 0.10.1 for the correction", "known_error": "Four deep acceptors' levels were 0.4 to 1.2 eV deeper than measured."}, "notes": ["Charges from +1 to −1 were calculated, in a supercell of 56 atoms whose images lie 9.6 Å apart. There, at one mean-value k-point, away from Γ, VASP relaxed eight defect structures with PBEsol, and then, with r²SCAN, the best at each charge that the defect held. A relaxation stops, often at its first step in the second functional, once it is predicted to gain under 4 meV more in the first or 8 meV in the second, and that gain is counted. One that runs out of steps may have up to 50 meV left. The size correction (after Kumagai and Oba) uses a static permittivity of 44.", "This Al has no valence electron left to give once the defect's charge is −1, so at +1 the further holes are on the host's atoms, some of which may have formed a new bond. Only the nearest neighbours are listed, so longer bonds may be left out.", "The remaining notes are on the crystal's structure and ground state.", "The measured crystal that matches it was made under high pressure, and may be only metastable at normal pressure.", "A real form can lie above another if it is made at high pressure or temperature. DFT can also misrank two forms, as r²SCAN puts rutile above anatase, and hcp Co above bcc."], "caution": "The crystal's structure or ground state is in some doubt; see the notes after the results.", "structure": {"cell": {"a": 6.776}, "sites": [["Zr", "12a", 0.375, 0, 0.25], ["N", "16c", 0.0647, 0.0647, 0.0647]], "relaxed_in": "r²SCAN", "starting_structure": "a measured one from the Crystallography Open Database"}, "values": {"host_band_gap_eV": 1.44, "stable_charges": [1, -1], "transition_levels": [{"charges": "+1/-1", "above_valence_band_eV": 0.21, "below_conduction_band_eV": 1.23}]}, "ground_state": {"method": "r²SCAN", "program": "our DFT code", "energy_above_hull_meV_per_atom": 61, "magnetic_order": "none"}, "notes_on_the_results": {"notes": ["VASP then ran DD-RSH-CAM on two of the defect's structures and on the perfect cell, with the atoms held. Those are the states that were stable in r²SCAN or might become so, and the hybrid hasn't tested any other charge. The valence-band top is the perfect cell's highest level, moved by r²SCAN's step from its k-point to the true top, and the gap of 1.4 eV is DD-RSH-CAM's by our DFT code. DD-RSH-CAM's share of exact exchange falls from 100% at short range to 9% at long range, which is the inverse of the crystal's electronic permittivity, and is half way between at 0.3 Å. Where a band edge is made of d levels whose shell isn't full, DD-RSH-CAM's gap can be far too wide: by 1 to 3 eV in the monoxides from MnO to NiO (Liu et al., 2020, J. Phys.: Condens. Matter 32, 015502). In our tests it is 0.7 eV too wide in TiO₂, whose shell is empty, and in LiCoO₂, whose cobalt has no moment, it is 6.5 eV where HSE06 gives 4.2.", "As the Fermi level rises through the gap, the defect's charge goes from +1 to −1. (+1/−1) lies 0.21 eV above the valence-band top and 1.23 eV below the conduction-band bottom. It takes more than one electron at once (negative U), and there the charge 0 lies 0.21 eV higher by a hydrogen-like estimate.", "Counting from the valence-band top, the study from r²SCAN's energies, in HSE06's gap of 1.6 eV, has (+1/−1) at 0.19 eV. That puts (+1/−1) 1.37 eV below HSE06's conduction-band bottom.", "At a charge of −1, it has 8 N at 2.04 to 2.62 Å, where Zr had 8 N at 2.22 to 2.49 Å. At a charge of +1, it has 5 N at 1.91 to 2.14 Å, where Zr had 8 N at 2.22 to 2.49 Å (of which 3 N are now 2.46 to 2.99 Å away), and lies 0.4 Å off the site, and one N atom has moved 1.5 Å off its site.", "The remaining notes are on the crystal's structure and ground state.", "The crystal lies 61 meV per atom above another structure of this formula, one from the Materials Project in space group Pnma.", "At its size, the gap in r²SCAN is typically 20 to 40% too narrow, by our tests, and can be under half the real one."]}, "run_times": {"this_property": ["Our DFT code, r²SCAN DFPT permittivity and Born charges with their ground state (14 atoms, 6×6×6 k-mesh, further k-points of its own for the field's response): 17 s on 16 vCPUs (AMD EPYC).", "Our DFT code, RPA@r²SCAN dielectric matrix at one q-point with its ground state (14 atoms, 2×2×2 k-mesh, 649 empty bands, 150 eV screening cutoff): 5 s on 16 vCPUs (AMD EPYC).", "Our DFT code, DD-RSH-CAM single point (14 atoms, 5×5×5 k-mesh): 32 s on 16 vCPUs (Intel Xeon).", "Our DFT code, DD-RSH-CAM's screened stand-in single point with band energies (14 atoms, 5×5×5 k-mesh, bands at 1 k-point): 37 s on 16 vCPUs (Intel Xeon).", "Our DFT code, r²SCAN single point (14 atoms, 4×4×4 k-mesh): 8 s on 4 vCPUs (AMD EPYC).", "Our DFT code, HSE06 single point with band energies (14 atoms, 5×5×5 k-mesh, bands at 1 k-point): 42 s on 16 vCPUs (AMD EPYC).", "Our DFT code, r²SCAN single point with band energies (14 atoms, 5×5×5 k-mesh, bands at 4 k-points): 7 s on 4 vCPUs (AMD EPYC).", "Our DFT code, r²SCAN DFPT Γ-point phonons, permittivity and Born charges with their ground state (14 atoms, 6×6×6 k-mesh, further k-points of its own for the field's response): 42 s on 16 vCPUs (AMD EPYC).", "pydefect, finite-size charge corrections, 9 runs: 2 to 3 s each on 4 vCPUs, summing to 20 s.", "Its runs, timed or not, include those on the perfect crystal, and the semilocal search for the defect's structures."]}}